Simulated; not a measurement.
{"series": "A free film of monoclinic (P2₁/c) Hf0.5Zr0.5O2 with (111) faces, 5 layers of cations thick, at its crystal's own lattice, with n × (O replaced by NH) on each face of the cell", "what_changes": "the number n", "about": "These values are gathered from the members' own records, and the series may have further members that aren't given here. A pair of members is compared in the methods that have both. The methods disagree on it if two put it in opposite orders, each by more than any stated margin, and it's otherwise too close to tell if one is within that margin. Signs are counted likewise. A percentage is null where the mean size is within the margin. Agreement between methods doesn't show that they're right.", "quantities": [{"quantity": "the mean surface energy of its two faces, against free NH3 and H2O at 0 K, in J/m²", "methods_and_checks": ["Single points, in VASP unless another code is named, on r²SCAN+rVV10 structures that the learned potential PET-MAD searched, at 0 K with static nuclei. One-shot HSE06 is HSE06's energy and levels on r²SCAN+rVV10's orbitals, without self-consistency. It hasn't been checked against measurements. A search with twice the effort, from another seed, found a lower form, by over 0.02 J/m², in 3 of 34 films with an ending or moved ions that keep their phase. The largest gain was 0.09 J/m², or 8% of their mean surface energy. The records give the forms so found, but a film with no such start may have missed as much."], "members": [{"member": "n = 2", "r²SCAN+rVV10": 2.274, "r²SCAN": 2.063, "PBEsol": 1.905, "LDA": 2.144, "one-shot HSE06": 1.893}, {"member": "n = 4", "r²SCAN+rVV10": 3.069, "r²SCAN": 2.879, "PBEsol": 2.652, "LDA": 2.894, "one-shot HSE06": 2.649}], "agreement": {"margin": 0.02, "all methods": {"on_each_member's_sign": {"agree": 2, "disagree": 0}, "on_each_pair's_order": {"agree": 1, "disagree": 0}}, "r²SCAN against r²SCAN+rVV10": {"on_each_member's_sign": {"agree": 2, "disagree": 0}, "on_each_pair's_order": {"agree": 1, "disagree": 0}, "mean_difference": -0.2, "mean_absolute_difference_as_percent_of_the_mean_size": 7.5, "mean_absolute_difference_in_changes_between_members_as_percent_of_their_mean_size": 2.6}, "PBEsol against r²SCAN+rVV10": {"on_each_member's_sign": {"agree": 2, "disagree": 0}, "on_each_pair's_order": {"agree": 1, "disagree": 0}, "mean_difference": -0.393, "mean_absolute_difference_as_percent_of_the_mean_size": 14.7, "mean_absolute_difference_in_changes_between_members_as_percent_of_their_mean_size": 6.0}, "LDA against r²SCAN+rVV10": {"on_each_member's_sign": {"agree": 2, "disagree": 0}, "on_each_pair's_order": {"agree": 1, "disagree": 0}, "mean_difference": -0.152, "mean_absolute_difference_as_percent_of_the_mean_size": 5.7, "mean_absolute_difference_in_changes_between_members_as_percent_of_their_mean_size": 5.7}, "one-shot HSE06 against r²SCAN+rVV10": {"on_each_member's_sign": {"agree": 2, "disagree": 0}, "on_each_pair's_order": {"agree": 1, "disagree": 0}, "mean_difference": -0.4, "mean_absolute_difference_as_percent_of_the_mean_size": 15.0, "mean_absolute_difference_in_changes_between_members_as_percent_of_their_mean_size": 4.9}}}, {"quantity": "the film's energy over the compound's usual crystal, against free NH3 and H2O at 0 K, in meV per cation", "methods_and_checks": ["Single points, in VASP unless another code is named, on r²SCAN+rVV10 structures that the learned potential PET-MAD searched, at 0 K with static nuclei. One-shot HSE06 is HSE06's energy and levels on r²SCAN+rVV10's orbitals, without self-consistency. It hasn't been checked against measurements. A search with twice the effort, from another seed, found a lower form, by over 0.02 J/m², in 3 of 34 films with an ending or moved ions that keep their phase. The largest gain was 0.09 J/m², or 8% of their mean surface energy. The records give the forms so found, but a film with no such start may have missed as much."], "members": [{"member": "n = 2", "r²SCAN+rVV10": 695.2, "r²SCAN": 630.7, "PBEsol": 582.4, "LDA": 655.6, "one-shot HSE06": 578.7}, {"member": "n = 4", "r²SCAN+rVV10": 938.3, "r²SCAN": 880.4, "PBEsol": 811.0, "LDA": 884.8, "one-shot HSE06": 809.9}], "agreement": {"margin": 3.0, "all methods": {"on_each_member's_sign": {"agree": 2, "disagree": 0}, "on_each_pair's_order": {"agree": 1, "disagree": 0}}, "r²SCAN against r²SCAN+rVV10": {"on_each_member's_sign": {"agree": 2, "disagree": 0}, "on_each_pair's_order": {"agree": 1, "disagree": 0}, "mean_difference": -61.2, "mean_absolute_difference_as_percent_of_the_mean_size": 7.5, "mean_absolute_difference_in_changes_between_members_as_percent_of_their_mean_size": 2.7}, "PBEsol against r²SCAN+rVV10": {"on_each_member's_sign": {"agree": 2, "disagree": 0}, "on_each_pair's_order": {"agree": 1, "disagree": 0}, "mean_difference": -120.0, "mean_absolute_difference_as_percent_of_the_mean_size": 14.7, "mean_absolute_difference_in_changes_between_members_as_percent_of_their_mean_size": 6.0}, "LDA against r²SCAN+rVV10": {"on_each_member's_sign": {"agree": 2, "disagree": 0}, "on_each_pair's_order": {"agree": 1, "disagree": 0}, "mean_difference": -46.6, "mean_absolute_difference_as_percent_of_the_mean_size": 5.7, "mean_absolute_difference_in_changes_between_members_as_percent_of_their_mean_size": 5.7}, "one-shot HSE06 against r²SCAN+rVV10": {"on_each_member's_sign": {"agree": 2, "disagree": 0}, "on_each_pair's_order": {"agree": 1, "disagree": 0}, "mean_difference": -122.0, "mean_absolute_difference_as_percent_of_the_mean_size": 15.0, "mean_absolute_difference_in_changes_between_members_as_percent_of_their_mean_size": 4.9}}}, {"quantity": "the film's gap, in eV", "methods_and_checks": ["Single points, in VASP unless another code is named, on r²SCAN+rVV10 structures that the learned potential PET-MAD searched, at 0 K with static nuclei. One-shot HSE06 is HSE06's energy and levels on r²SCAN+rVV10's orbitals, without self-consistency. The crystals' ionisation energies in HSE06, one-shot or self-consistent, against 9 from photoemission on oxides and GaN: 7% off on average (our mark is 10%), and 3 are too large in size; the changes between them are 71% off (mark 50%), and 24 of 27 go the right way. This missed our marks. A search with twice the effort, from another seed, found a lower form, by over 0.02 J/m², in 3 of 34 films with an ending or moved ions that keep their phase. The largest gain was 0.09 J/m², or 8% of their mean surface energy. The records give the forms so found, but a film with no such start may have missed as much. With hydrogen on the faces, the levels depend on which of several nearly tied arrangements is lowest. In 33 of our first 94 watered films with several forms, those within 0.1 eV of each other differed by over 0.5 eV in the vacuum's step, and by up to 1.9 eV, or 30% of an ionisation energy. One-shot gaps are wider than self-consistent ones by 10% in TiO2, 32% in CeO2, and within 5% of them in our other compounds that had both."], "members": [{"member": "n = 2", "r²SCAN+rVV10": 4.15, "one-shot HSE06": 5.24}, {"member": "n = 4", "r²SCAN+rVV10": 3.77, "one-shot HSE06": 4.77}], "agreement": {"margin": 0.05, "one-shot HSE06 against r²SCAN+rVV10": {"on_each_member's_sign": {"agree": 2, "disagree": 0}, "on_each_pair's_order": {"agree": 1, "disagree": 0}, "mean_difference": 1.04, "mean_absolute_difference_as_percent_of_the_mean_size": 26.4, "mean_absolute_difference_in_changes_between_members_as_percent_of_their_mean_size": 23.7}}}, {"quantity": "the crystal's ionisation energy through the film's faces, as their mean, in eV", "methods_and_checks": ["Single points, in VASP unless another code is named, on r²SCAN+rVV10 structures that the learned potential PET-MAD searched, at 0 K with static nuclei. One-shot HSE06 is HSE06's energy and levels on r²SCAN+rVV10's orbitals, without self-consistency. The crystals' ionisation energies in HSE06, one-shot or self-consistent, against 9 from photoemission on oxides and GaN: 7% off on average (our mark is 10%), and 3 are too large in size; the changes between them are 71% off (mark 50%), and 24 of 27 go the right way. This missed our marks. A search with twice the effort, from another seed, found a lower form, by over 0.02 J/m², in 3 of 34 films with an ending or moved ions that keep their phase. The largest gain was 0.09 J/m², or 8% of their mean surface energy. The records give the forms so found, but a film with no such start may have missed as much. With hydrogen on the faces, the levels depend on which of several nearly tied arrangements is lowest. In 33 of our first 94 watered films with several forms, those within 0.1 eV of each other differed by over 0.5 eV in the vacuum's step, and by up to 1.9 eV, or 30% of an ionisation energy. One-shot gaps are wider than self-consistent ones by 10% in TiO2, 32% in CeO2, and within 5% of them in our other compounds that had both."], "members": [{"member": "n = 2", "r²SCAN+rVV10": 6.31, "one-shot HSE06": 7.04}, {"member": "n = 4", "r²SCAN+rVV10": 5.65, "one-shot HSE06": 6.38}], "agreement": {"margin": 0.05, "one-shot HSE06 against r²SCAN+rVV10": {"on_each_member's_sign": {"agree": 2, "disagree": 0}, "on_each_pair's_order": {"agree": 1, "disagree": 0}, "mean_difference": 0.73, "mean_absolute_difference_as_percent_of_the_mean_size": 12.2, "mean_absolute_difference_in_changes_between_members_as_percent_of_their_mean_size": 0.0}}}, {"quantity": "the energy of the change from the bare film, against free NH3 and H2O at 0 K, in eV for each (O replaced by NH)", "methods_and_checks": ["Single points, in VASP unless another code is named, on r²SCAN+rVV10 structures that the learned potential PET-MAD searched, at 0 K with static nuclei. One-shot HSE06 is HSE06's energy and levels on r²SCAN+rVV10's orbitals, without self-consistency. It hasn't been checked against measurements. A search with twice the effort, from another seed, found a lower form, by over 0.02 J/m², in 3 of 34 films with an ending or moved ions that keep their phase. The largest gain was 0.09 J/m², or 8% of their mean surface energy. The records give the forms so found, but a film with no such start may have missed as much."], "members": [{"member": "n = 2", "r²SCAN+rVV10": 0.963, "r²SCAN": 0.997, "PBEsol": 0.864, "LDA": 0.865, "one-shot HSE06": 0.915}, {"member": "n = 4", "r²SCAN+rVV10": 1.09, "r²SCAN": 1.123, "PBEsol": 1.004, "LDA": 1.005, "one-shot HSE06": 1.036}], "agreement": {"margin": 0.03, "all methods": {"on_each_member's_sign": {"agree": 2, "disagree": 0}, "on_each_pair's_order": {"agree": 1, "disagree": 0}}, "r²SCAN against r²SCAN+rVV10": {"on_each_member's_sign": {"agree": 2, "disagree": 0}, "on_each_pair's_order": {"agree": 1, "disagree": 0}, "mean_difference": 0.0335, "mean_absolute_difference_as_percent_of_the_mean_size": 3.3, "mean_absolute_difference_in_changes_between_members_as_percent_of_their_mean_size": 0.8}, "PBEsol against r²SCAN+rVV10": {"on_each_member's_sign": {"agree": 2, "disagree": 0}, "on_each_pair's_order": {"agree": 1, "disagree": 0}, "mean_difference": -0.0925, "mean_absolute_difference_as_percent_of_the_mean_size": 9.0, "mean_absolute_difference_in_changes_between_members_as_percent_of_their_mean_size": 10.2}, "LDA against r²SCAN+rVV10": {"on_each_member's_sign": {"agree": 2, "disagree": 0}, "on_each_pair's_order": {"agree": 1, "disagree": 0}, "mean_difference": -0.0915, "mean_absolute_difference_as_percent_of_the_mean_size": 8.9, "mean_absolute_difference_in_changes_between_members_as_percent_of_their_mean_size": 10.2}, "one-shot HSE06 against r²SCAN+rVV10": {"on_each_member's_sign": {"agree": 2, "disagree": 0}, "on_each_pair's_order": {"agree": 1, "disagree": 0}, "mean_difference": -0.051, "mean_absolute_difference_as_percent_of_the_mean_size": 5.0, "mean_absolute_difference_in_changes_between_members_as_percent_of_their_mean_size": 4.7}}}, {"quantity": "the mean surface stress, in N/m", "methods_and_checks": ["Single points, in VASP unless another code is named, on r²SCAN+rVV10 structures that the learned potential PET-MAD searched, at 0 K with static nuclei. One-shot HSE06 is HSE06's energy and levels on r²SCAN+rVV10's orbitals, without self-consistency. It hasn't been checked against measurements. A search with twice the effort, from another seed, found a lower form, by over 0.02 J/m², in 3 of 34 films with an ending or moved ions that keep their phase. The largest gain was 0.09 J/m², or 8% of their mean surface energy. The records give the forms so found, but a film with no such start may have missed as much."], "members": [{"member": "n = 2", "r²SCAN+rVV10": 2.85}, {"member": "n = 4", "r²SCAN+rVV10": 2.04}]}]}